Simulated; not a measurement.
{"formula": "Zr2MnFe", "space_group": "Fm-3m", "property": "Bader charges", "method": {"name": "r²SCAN, with Bader's analysis of the density", "program": "our DFT code", "known_error": "In our tests on over 100 crystals, our DFT code's and VASP's mean charges of an element differed by 0.01 e in the median, and by about 0.3 e at most, in perchlorates, where our DFT code's match a calculation with all the electrons."}, "notes": ["A Bader charge is not an oxidation state: in a salt it's usually smaller, and in an alloy it also counts how the atoms share the space.", "Our own script averages the atoms' charges, and gives any maximum of the density on a bond between two like atoms of a non-metal or metalloid to those atoms.", "Electrons between the atoms, as in an electride, count as an atom's unless the density has a maximum there.", "The remaining notes are on the crystal's structure and ground state.", "r²SCAN puts the magnetic metals Cr, Fe and Co too low in energy beside many of their compounds, so one that has been made can seem unstable, most of all where that element is among its competing phases.", "r²SCAN can give a metal moments that are too large, or that the real one lacks, and can choose the wrong order."], "structure": {"cell": {"a": 6.596}, "sites": [["Zr", "8c", 0.25, 0.25, 0.25], ["Mn", "4a", 0, 0, 0], ["Fe", "4b", 0.5, 0.5, 0.5]], "relaxed_in": "r²SCAN", "starting_structure": "a calculated one from the Alexandria database"}, "values": {"mean_charges_e": {"Zr": 1.08, "Mn": -0.92, "Fe": -1.25}, "mean_basin_volumes_Å3": {"Zr": 16.1, "Mn": 19.5, "Fe": 19.9}}, "ground_state": {"method": "r²SCAN", "program": "our DFT code", "energy_above_hull_meV_per_atom": 126, "magnetic_order": "ferrimagnetic"}, "run_times": {"this_property": ["Our DFT code, r²SCAN single point with Bader charges (4 atoms, 14×14×14 k-mesh, spin-polarised): 40 s on 4 vCPUs (Intel Xeon)."]}}